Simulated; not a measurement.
{"formula": "PbTiO3", "space_group": "P4mm", "property": "relaxed structure and ground state", "method": {"name": "revPBE", "program": "dft", "in_general": "The crystal is relaxed with density functional theory in a plane-wave PAW code, using revPBE, a GGA functional, with spin. DFT starts from a learned potential's guess (PET-MAD or PET-OMat) where that lies near the starting structure, and from the starting structure too where the guess goes far. A few collinear magnetic orders are tried wherever a moment survives, and the relaxation keeps the starting symmetry unless such an order lowers it. All this is at 0 K, for perfectly ordered crystals, without zero-point energy, spin–orbit coupling, a Hubbard U or long-range dispersion forces.", "caveats": ["Spin–orbit coupling, which is left out, may narrow this gap. In our tests on 186 insulators with lead, pooled over methods from PBE and r²SCAN to hybrids and G₀W₀, it took 0.3 eV off the gap in the median, and up to 1.4."]}, "structure": {"cell": {"a": 3.858, "c": 4.955}, "sites": [["Pb", "1a", 0, 0, 0], ["Ti", "1b", 0.5, 0.5, 0.4303], ["O", "1b", 0.5, 0.5, 0.7803], ["O", "2c", 0.5, 0, 0.316]], "relaxed_in": "revPBE", "starting_structure": "a measured one from the Crystallography Open Database", "before_relaxation": {"space_group": "P4mm", "cell": {"a": 3.899, "c": 4.15}, "sites": [["Pb", "1a", 0, 0, 0], ["Ti", "1b", 0.5, 0.5, 0.4618], ["O", "1b", 0.5, 0.5, 0.887], ["O", "2c", 0.5, 0, 0.385]]}}, "values": {"volume_Å3_per_atom": 14.75, "density_g_per_cm3": 6.83, "formation_energy_eV_per_atom": -2.18, "band_gap_eV": 2.1, "least_direct_gap_eV": 2.92, "magnetic_order": "none"}, "measured": ["Measured at 298 K: a = 3.899 Å and c = 4.150 Å (Yoshiasa et al., Acta Crystallographica B, 2016; COD 2107521). The relaxed volume is 16.9% larger. In the measured cell, the relaxed fractional coordinates put every atom within 0.23 Å of its measured place."], "notes_on_the_results": {"notes": ["Relaxed PbTiO₃: space group P4mm, 5 atoms in the primitive cell, 14.75 Å³ per atom, 6.83 g/cm³", "Neighbours: Pb has 8 O (4 at 2.48 and 4 at 2.94 Å). Ti has 5 O (1 at 1.73 and 4 at 2.01 Å) [TiO₅ square pyramid]. O1 has 1 Ti at 1.73 Å and 4 Pb at 2.94 Å. O2 has 2 Ti at 2.01 Å (147° apart) and 2 Pb at 2.48 Å. The shortest Pb–Ti distance is 3.46 Å, Pb–Pb 3.86 Å and Ti–Ti 3.86 Å.", "The strongest bonds, judged by their lengths, form layers, but the longer bonds between those, of which the shortest is Pb–O at 2.94 Å, add up to enough for the network to count as three-dimensional. They wouldn't if all were about 0.1 Å longer, so calling it three-dimensional says little about how firmly the layers hold.", "DFT ends in this structure from a learned potential's guess, which lay near the starting structure.", "Formation energy: −2.180 eV per atom, from fcc Pb (space group Fm-3m), hcp Ti (space group P6_3/mmc) and O₂ molecules.", "Magnetism: no moments survive from a start with parallel spins.", "Band gap (revPBE): 2.10 eV, indirect, from X to Z. The least direct gap is 2.92 eV, at X. Spin–orbit coupling, which is left out, may narrow this gap. In our tests on 186 insulators with lead, pooled over methods from PBE and r²SCAN to hybrids and G₀W₀, it took 0.3 eV off the gap in the median, and up to 1.4."]}, "run_times": {"this_calculation": ["revPBE single point (5 atoms, 150 k-points, spin-polarised): 7 s on 4 vCPUs (Intel Xeon).", "revPBE relaxation, 3 runs (5 atoms): from 4 s (108 k-points, 5 steps) to 12 s (150 k-points, 9 steps) on 4 vCPUs, summing to 23 s.", "revPBE single point with band energies, 2 runs (5 atoms, 108 k-points): 4 s (bands at 98 k-points) and 4 s (bands at 13 k-points) on 4 vCPUs (AMD EPYC).", "Together these used 2.5 vCPU-minutes."]}}